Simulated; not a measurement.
{"material": "amorphous B₀.₆Ge₀.₄O₁.₇ on GaN", "family": "amorphous insulators on GaN and silicon carbide", "design": {"channel": "GaN", "host": "B", "guest": "Ge", "share": 0.4, "nitrogen": 0}, "what": "one periodic stack of amorphous B₀.₆Ge₀.₄O₁.₇ and GaN(0001), with two interfaces", "formula": "Ga120B28Ge19H18N120O89", "method": "Quenched from the melt with the learned potential PET-MAD, and partly relaxed in r²SCAN with the channel's inner planes held. The barriers use this stack's line-up, HSE06 edges for the channel, and dielectric-dependent PBE0 edges for the vibrating glass. The channel is two mirrored halves, whose backs are capped with hydrogen and face each other across a gap.", "check_against_measurements": {"summary": "Barriers for holes were compared with 18 photoemission values from three groups, mostly of simple oxides on GaN. A change of insulator within one group's values was 0.63 eV off, against 1.03 eV for predicting no change, but among the metal oxides alone it was hardly better than predicting no change. Barriers for electrons failed the same check (1.6 eV off, no better than no change), and oxynitrides, the interface's own dipole and the other properties are unchecked.", "properties": {"barrier for holes": {"bar": "missed, with an error in a change of 0.63 eV, where 0.5 was allowed and predicting no change gives 1.03", "least_change_taken_as_resolved": "0.65 eV"}}, "failed": {"barrier for electrons": "an error in a change of 1.63 eV, against a bar of 0.50 and 1.60 for predicting no change"}}, "known_limit": "Against 12 measured cases on GaN and SiC, ten of this method's conduction edges were within about 0.8 eV, as often high as low. MgO's was about 3 eV too low, and that of an oxide of Al and Ti 1.5 eV too high. So a change in the barrier for electrons between insulators was no better than predicting none.", "caveats": ["By our own rule, a cell is partly crystallised if its cations' strongest Bragg peak is over half a perfect crystal's. Glassy ones have 0.15 to 0.4 of it, and some lie between.", "The hybrid's gaps of these glasses can miss those of real films by about 2 eV either way. Silica's is 9.9 eV against a measured 8.9 (Afanas'ev and Stesmans, 2000), and MgO's barriers on GaN are 2.3 eV for holes and 0.1 for electrons, against a measured 1.2 and 2.8 (Supardan and colleagues, 2019)."], "quench_ps": 13.8, "partly_crystallised": false, "strongest_bragg_peak_of_the_cations": 0.213, "barriers_ev": {"electrons": 2.691, "holes": 2.695}, "r2scan_gap_at_one_k_point_ev": 2.271, "largest_force_left_ev_angstrom": 0.06, "structure_from_learned_potential": {"lattice_angstrom": [[9.567, 5.524, 0.0], [-9.567, 5.524, 0.0], [0.0, 0.0, 48.548]], "sites_fractional": [["Ga", 0.9971, 0.4975, 0.5793], ["Ga", 0.1649, 0.8333, 0.5791], ["Ga", 0.0004, 0.9986, 0.5707], ["Ga", 0.1694, 0.3357, 0.5781], ["Ga", 0.3319, 0.6669, 0.5787], ["Ga", 0.3359, 0.1657, 0.5786], ["Ga", 0.5003, 0.5029, 0.5758], ["Ga", 0.668, 0.8282, 0.5797], ["Ga", 0.5054, 0.0055, 0.5789], ["Ga", 0.6671, 0.3335, 0.5751], ["Ga", 0.8396, 0.669, 0.5766], ["Ga", 0.8344, 0.1623, 0.5766], ["N", 0.1637, 0.6653, 0.5657], ["N", 0.3349, 0.9979, 0.5655], ["N", 0.1687, 0.1669, 0.5651], ["N", 0.3335, 0.5018, 0.5636], ["N", 0.503, 0.8355, 0.5666], ["N", 0.499, 0.3343, 0.5643], ["N", 0.6706, 0.6654, 0.5641], ["N", 0.8312, 0.9929, 0.5634], ["N", 0.6703, 0.1679, 0.5635], ["N", 0.8344, 0.4995, 0.5639], ["N", 0.0033, 0.8352, 0.5626], ["N", 0.0009, 0.3317, 0.5652], ["Ga", 0.1661, 0.6662, 0.5253], ["Ga", 0.3335, 0.9991, 0.5251], ["Ga", 0.1688, 0.1686, 0.5241], ["Ga", 0.3333, 0.5008, 0.5241], ["Ga", 0.5004, 0.8336, 0.5255], ["Ga", 0.4998, 0.3337, 0.5241], ["Ga", 0.6675, 0.667, 0.5243], ["Ga", 0.8313, 0.9985, 0.5234], ["Ga", 0.6667, 0.1662, 0.5239], ["Ga", 0.8341, 0.5, 0.5242], ["Ga", 0.0006, 0.8322, 0.5231], ["Ga", 0.0003, 0.3337, 0.5249], ["N", 0.0, 0.5, 0.5113], ["N", 0.1667, 0.8333, 0.5113], ["N", 0.0, 0.0, 0.5113], ["N", 0.1667, 0.3333, 0.5113], ["N", 0.3333, 0.6667, 0.5113], ["N", 0.3333, 0.1667, 0.5113], ["N", 0.5, 0.5, 0.5113], ["N", 0.6667, 0.8333, 0.5113], ["N", 0.5, 0.0, 0.5113], ["N", 0.6667, 0.3333, 0.5113], ["N", 0.8333, 0.6667, 0.5113], ["N", 0.8333, 0.1667, 0.5113], ["Ga", 0.0, 0.5, 0.4709], ["Ga", 0.1667, 0.8333, 0.4709], ["Ga", 0.0, 0.0, 0.4709], ["Ga", 0.1667, 0.3333, 0.4709], ["Ga", 0.3333, 0.6667, 0.4709], ["Ga", 0.3333, 0.1667, 0.4709], ["Ga", 0.5, 0.5, 0.4709], ["Ga", 0.6667, 0.8333, 0.4709], ["Ga", 0.5, 0.0, 0.4709], ["Ga", 0.6667, 0.3333, 0.4709], ["Ga", 0.8333, 0.6667, 0.4709], ["Ga", 0.8333, 0.1667, 0.4709], ["N", 0.1667, 0.6667, 0.4578], ["N", 0.3333, 1.0, 0.4578], ["N", 0.1667, 0.1667, 0.4578], ["N", 0.3333, 0.5, 0.4578], ["N", 0.5, 0.8333, 0.4578], ["N", 0.5, 0.3333, 0.4578], ["N", 0.6667, 0.6667, 0.4578], ["N", 0.8333, 1.0, 0.4578], ["N", 0.6667, 0.1667, 0.4578], ["N", 0.8333, 0.5, 0.4578], ["N", 0.0, 0.8333, 0.4578], ["N", 1.0, 0.3333, 0.4578], ["Ga", 0.1667, 0.6667, 0.4174], ["Ga", 0.3333, 1.0, 0.4174], ["Ga", 0.1667, 0.1667, 0.4174], ["Ga", 0.3333, 0.5, 0.4174], ["Ga", 0.5, 0.8333, 0.4174], ["Ga", 0.5, 0.3333, 0.4174], ["Ga", 0.6667, 0.6667, 0.4174], ["Ga", 0.8333, 1.0, 0.4174], ["Ga", 0.6667, 0.1667, 0.4174], ["Ga", 0.8333, 0.5, 0.4174], ["Ga", 0.0, 0.8333, 0.4174], ["Ga", 1.0, 0.3333, 0.4174], ["N", 0.0, 0.5, 0.4043], ["N", 0.1667, 0.8333, 0.4043], ["N", 0.0, 0.0, 0.4043], ["N", 0.1667, 0.3333, 0.4043], ["N", 0.3333, 0.6667, 0.4043], ["N", 0.3333, 0.1667, 0.4043], ["N", 0.5, 0.5, 0.4043], ["N", 0.6667, 0.8333, 0.4043], ["N", 0.5, 0.0, 0.4043], ["N", 0.6667, 0.3333, 0.4043], ["N", 0.8333, 0.6667, 0.4043], ["N", 0.8333, 0.1667, 0.4043], ["Ga", 0.0, 0.5, 0.364], ["Ga", 0.1667, 0.8333, 0.364], ["Ga", 0.0, 0.0, 0.364], ["Ga", 0.1667, 0.3333, 0.364], ["Ga", 0.3333, 0.6667, 0.364], ["Ga", 0.3333, 0.1667, 0.364], ["Ga", 0.5, 0.5, 0.364], ["Ga", 0.6667, 0.8333, 0.364], ["Ga", 0.5, 0.0, 0.364], ["Ga", 0.6667, 0.3333, 0.364], ["Ga", 0.8333, 0.6667, 0.364], ["Ga", 0.8333, 0.1667, 0.364], ["N", 0.1667, 0.6667, 0.3508], ["N", 0.3333, 1.0, 0.3508], ["N", 0.1667, 0.1667, 0.3508], ["N", 0.3333, 0.5, 0.3508], ["N", 0.5, 0.8333, 0.3508], ["N", 0.5, 0.3333, 0.3508], ["N", 0.6667, 0.6667, 0.3508], ["N", 0.8333, 1.0, 0.3508], ["N", 0.6667, 0.1667, 0.3508], ["N", 0.8333, 0.5, 0.3508], ["N", 0.0, 0.8333, 0.3508], ["N", 1.0, 0.3333, 0.3508], ["H", 0.3333, 1.0, 0.3298], ["H", 0.1667, 0.1667, 0.3298], ["H", 0.3333, 0.5, 0.3298], ["H", 0.5, 0.8333, 0.3298], ["H", 0.6667, 0.6667, 0.3298], ["H", 0.6667, 0.1667, 0.3298], ["H", 0.8333, 0.5, 0.3298], ["H", 0.0, 0.8333, 0.3298], ["H", 1.0, 0.3333, 0.3298], ["Ga", 0.0004, 0.4988, 0.0003], ["Ga", 0.1635, 0.8319, 0.0009], ["Ga", 0.9958, 0.001, 0.0006], ["Ga", 0.1688, 0.3337, 0.0006], ["Ga", 0.3316, 0.6639, 0.0003], ["Ga", 0.332, 0.1655, 0.0005], ["Ga", 0.4993, 0.5007, 0.0002], ["Ga", 0.6682, 0.8436, 0.9984], ["Ga", 0.4969, 0.9928, 0.005], ["Ga", 0.6697, 0.335, 0.9978], ["Ga", 0.8378, 0.6642, 0.9982], ["Ga", 0.831, 0.1832, 0.9999], ["N", 0.1655, 0.6657, 0.0141], ["N", 0.3332, 0.0004, 0.0133], ["N", 0.1674, 0.1653, 0.0137], ["N", 0.3339, 0.5, 0.0136], ["N", 0.4973, 0.8285, 0.0142], ["N", 0.4995, 0.3311, 0.0126], ["N", 0.6713, 0.6742, 0.0109], ["N", 0.8327, 0.0106, 0.0125], ["N", 0.6574, 0.1624, 0.0136], ["N", 0.8329, 0.4998, 0.0142], ["N", 0.9978, 0.8346, 0.0129], ["N", 0.0041, 0.3357, 0.0137], ["Ga", 0.1662, 0.6659, 0.0536], ["Ga", 0.3325, 0.0002, 0.054], ["Ga", 0.1666, 0.1664, 0.0536], ["Ga", 0.3335, 0.4999, 0.0535], ["Ga", 0.4998, 0.8314, 0.0542], ["Ga", 0.5006, 0.333, 0.0529], ["Ga", 0.6685, 0.6683, 0.0522], ["Ga", 0.8332, 0.0016, 0.0529], ["Ga", 0.6667, 0.1676, 0.0539], ["Ga", 0.8334, 0.5002, 0.0534], ["Ga", 0.9989, 0.8328, 0.0531], ["Ga", 0.0007, 0.3339, 0.0536], ["N", 0.0, 0.5, 0.0667], ["N", 0.1667, 0.8333, 0.0667], ["N", 0.0, 0.0, 0.0667], ["N", 0.1667, 0.3333, 0.0667], ["N", 0.3333, 0.6667, 0.0667], ["N", 0.3333, 0.1667, 0.0667], ["N", 0.5, 0.5, 0.0667], ["N", 0.6667, 0.8333, 0.0667], ["N", 0.5, 0.0, 0.0667], ["N", 0.6667, 0.3333, 0.0667], ["N", 0.8333, 0.6667, 0.0667], ["N", 0.8333, 0.1667, 0.0667], ["Ga", 0.0, 0.5, 0.107], ["Ga", 0.1667, 0.8333, 0.107], ["Ga", 0.0, 0.0, 0.107], ["Ga", 0.1667, 0.3333, 0.107], ["Ga", 0.3333, 0.6667, 0.107], ["Ga", 0.3333, 0.1667, 0.107], ["Ga", 0.5, 0.5, 0.107], ["Ga", 0.6667, 0.8333, 0.107], ["Ga", 0.5, 0.0, 0.107], ["Ga", 0.6667, 0.3333, 0.107], ["Ga", 0.8333, 0.6667, 0.107], ["Ga", 0.8333, 0.1667, 0.107], ["N", 0.1667, 0.6667, 0.1202], ["N", 0.3333, 1.0, 0.1202], ["N", 0.1667, 0.1667, 0.1202], ["N", 0.3333, 0.5, 0.1202], ["N", 0.5, 0.8333, 0.1202], ["N", 0.5, 0.3333, 0.1202], ["N", 0.6667, 0.6667, 0.1202], ["N", 0.8333, 1.0, 0.1202], ["N", 0.6667, 0.1667, 0.1202], ["N", 0.8333, 0.5, 0.1202], ["N", 0.0, 0.8333, 0.1202], ["N", 1.0, 0.3333, 0.1202], ["Ga", 0.1667, 0.6667, 0.1605], ["Ga", 0.3333, 1.0, 0.1605], ["Ga", 0.1667, 0.1667, 0.1605], ["Ga", 0.3333, 0.5, 0.1605], ["Ga", 0.5, 0.8333, 0.1605], ["Ga", 0.5, 0.3333, 0.1605], ["Ga", 0.6667, 0.6667, 0.1605], ["Ga", 0.8333, 1.0, 0.1605], ["Ga", 0.6667, 0.1667, 0.1605], ["Ga", 0.8333, 0.5, 0.1605], ["Ga", 0.0, 0.8333, 0.1605], ["Ga", 1.0, 0.3333, 0.1605], ["N", 0.0, 0.5, 0.1737], ["N", 0.1667, 0.8333, 0.1737], ["N", 0.0, 0.0, 0.1737], ["N", 0.1667, 0.3333, 0.1737], ["N", 0.3333, 0.6667, 0.1737], ["N", 0.3333, 0.1667, 0.1737], ["N", 0.5, 0.5, 0.1737], ["N", 0.6667, 0.8333, 0.1737], ["N", 0.5, 0.0, 0.1737], ["N", 0.6667, 0.3333, 0.1737], ["N", 0.8333, 0.6667, 0.1737], ["N", 0.8333, 0.1667, 0.1737], ["Ga", 0.0, 0.5, 0.214], ["Ga", 0.1667, 0.8333, 0.214], ["Ga", 0.0, 0.0, 0.214], ["Ga", 0.1667, 0.3333, 0.214], ["Ga", 0.3333, 0.6667, 0.214], ["Ga", 0.3333, 0.1667, 0.214], ["Ga", 0.5, 0.5, 0.214], ["Ga", 0.6667, 0.8333, 0.214], ["Ga", 0.5, 0.0, 0.214], ["Ga", 0.6667, 0.3333, 0.214], ["Ga", 0.8333, 0.6667, 0.214], ["Ga", 0.8333, 0.1667, 0.214], ["N", 0.1667, 0.6667, 0.2272], ["N", 0.3333, 1.0, 0.2272], ["N", 0.1667, 0.1667, 0.2272], ["N", 0.3333, 0.5, 0.2272], ["N", 0.5, 0.8333, 0.2272], ["N", 0.5, 0.3333, 0.2272], ["N", 0.6667, 0.6667, 0.2272], ["N", 0.8333, 1.0, 0.2272], ["N", 0.6667, 0.1667, 0.2272], ["N", 0.8333, 0.5, 0.2272], ["N", 0.0, 0.8333, 0.2272], ["N", 1.0, 0.3333, 0.2272], ["H", 0.3333, 1.0, 0.2482], ["H", 0.1667, 0.1667, 0.2482], ["H", 0.3333, 0.5, 0.2482], ["H", 0.5, 0.8333, 0.2482], ["H", 0.6667, 0.6667, 0.2482], ["H", 0.6667, 0.1667, 0.2482], ["H", 0.8333, 0.5, 0.2482], ["H", 0.0, 0.8333, 0.2482], ["H", 1.0, 0.3333, 0.2482], ["Ge", 0.8452, 0.466, 0.9516], ["B", 0.9896, 0.9648, 0.8136], ["O", 0.262, 0.0559, 0.7071], ["O", 0.3551, 0.6803, 0.7386], ["O", 0.0467, 0.9985, 0.6709], ["O", 0.6705, 0.7874, 0.6165], ["B", 0.8771, 0.751, 0.7245], ["B", 0.5192, 0.4248, 0.7193], ["O", 0.6097, 0.3518, 0.8244], ["O", 0.6771, 0.7803, 0.934], ["O", 0.3429, 0.4541, 0.8393], ["O", 0.0535, 0.9898, 0.7883], ["O", 0.5426, 0.0597, 0.6159], ["O", 0.4965, 0.5427, 0.614], ["B", 0.1901, 0.8224, 0.9019], ["O", 0.3319, 0.674, 0.9627], ["B", 0.9823, 0.8564, 0.6748], ["Ge", 0.1959, 0.6928, 0.9502], ["O", 0.0406, 0.5317, 0.9604], ["O", 0.4008, 0.7832, 0.7958], ["O", 0.3562, 0.5118, 0.6639], ["B", 0.6824, 0.6867, 0.9168], ["B", 0.3474, 0.405, 0.6801], ["O", 0.2456, 0.2715, 0.6746], ["O", 0.2896, 0.1372, 0.9606], ["O", 0.4671, 0.9314, 0.8471], ["O", 0.2104, 0.9442, 0.9131], ["O", 0.9566, 0.6496, 0.845], ["O", 0.5982, 0.9343, 0.9183], ["O", 0.8904, 0.6528, 0.7993], ["O", 0.624, 0.9636, 0.6605], ["O", 0.6782, 0.0201, 0.8096], ["O", 0.9609, 0.0649, 0.8221], ["O", 0.5027, 0.4336, 0.747], ["B", 0.5259, 0.0024, 0.916], ["O", 0.6513, 0.9243, 0.9659], ["B", 0.6159, 0.6601, 0.6277], ["O", 0.819, 0.0967, 0.6118], ["O", 0.0756, 0.3672, 0.7286], ["O", 0.7185, 0.713, 0.8893], ["B", 0.1449, 0.9573, 0.7762], ["O", 0.1513, 0.8403, 0.7836], ["B", 0.8228, 0.4874, 0.8965], ["O", 0.8622, 0.1692, 0.717], ["Ge", 0.0046, 0.6852, 0.7721], ["O", 0.423, 0.1228, 0.8538], ["O", 0.1182, 0.6214, 0.7078], ["O", 0.9666, 0.4677, 0.6167], ["B", 0.0011, 0.2275, 0.7227], ["O", 0.8115, 0.3183, 0.9738], ["O", 0.4825, 0.0485, 0.9391], ["O", 0.6575, 0.5582, 0.9261], ["O", 0.7807, 0.5023, 0.6584], ["O", 0.576, 0.0617, 0.7111], ["Ge", 0.4955, 0.216, 0.6358], ["O", 0.8437, 0.419, 0.718], ["O", 0.1436, 0.799, 0.8749], ["B", 0.6549, 0.498, 0.6546], ["B", 0.2595, 0.2221, 0.8992], ["B", 0.6328, 0.481, 0.8163], ["O", 0.7123, 0.4437, 0.8791], ["O", 0.1064, 0.2936, 0.802], ["B", 0.7457, 0.0726, 0.7854], ["O", 0.1613, 0.3136, 0.9632], ["O", 0.3304, 0.2402, 0.8065], ["Ge", 0.4217, 0.6786, 0.7713], ["Ge", 0.4499, 0.1956, 0.8205], ["O", 0.3646, 0.818, 0.6849], ["B", 0.6091, 0.4585, 0.7646], ["B", 0.0006, 0.7681, 0.6271], ["Ge", 0.5008, 0.9878, 0.6793], ["O", 0.1989, 0.8391, 0.9643], ["O", 0.8877, 0.1488, 0.7838], ["B", 0.2567, 0.995, 0.732], ["O", 0.8196, 0.4057, 0.9178], ["Ge", 0.1347, 0.158, 0.9501], ["O", 0.6613, 0.3322, 0.6138], ["B", 0.9374, 0.7213, 0.8243], ["Ge", 0.3478, 0.0824, 0.9304], ["Ge", 0.701, 0.0384, 0.7278], ["Ge", 0.0145, 0.4855, 0.7304], ["B", 0.0139, 0.6888, 0.8706], ["O", 0.3536, 0.1738, 0.6154], ["O", 0.4317, 0.4407, 0.7025], ["O", 0.6888, 0.8764, 0.7222], ["O", 0.7716, 0.2465, 0.653], ["Ge", 0.2852, 0.3745, 0.8074], ["O", 0.6002, 0.7468, 0.7647], ["O", 0.7501, 0.7108, 0.7367], ["O", 0.6455, 0.3964, 0.9598], ["O", 0.1388, 0.1637, 0.9144], ["Ge", 0.6497, 0.5563, 0.8704], ["O", 0.959, 0.8521, 0.8295], ["B", 0.459, 0.0274, 0.8635], ["O", 0.2132, 0.7252, 0.9146], ["O", 0.9078, 0.8003, 0.6987], ["Ge", 0.2846, 0.7547, 0.7167], ["O", 0.9924, 0.0108, 0.9628], ["O", 0.6696, 0.5876, 0.8348], ["O", 0.4511, 0.0699, 0.7987], ["O", 0.6288, 0.4099, 0.71], ["O", 0.2532, 0.2777, 0.8743], ["O", 0.3162, 0.6467, 0.6161], ["O", 0.666, 0.051, 0.7624], ["O", 0.3428, 0.507, 0.7829], ["Ge", 0.4956, 0.9463, 0.8113], ["O", 0.9729, 0.7353, 0.7396], ["Ge", 0.6962, 0.087, 0.6345], ["B", 0.9874, 0.1689, 0.8032], ["O", 0.8789, 0.6847, 0.6129], ["B", 0.6407, 0.8793, 0.9395], ["O", 0.3775, 0.2222, 0.9085], ["O", 0.2901, 0.8931, 0.735], ["O", 0.7184, 0.4409, 0.7558], ["O", 0.6024, 0.5014, 0.7902], ["O", 0.484, 0.0305, 0.8913], ["B", 0.356, 0.4013, 0.864], ["B", 0.6761, 0.7784, 0.7409], ["B", 0.5975, 0.4855, 0.95], ["O", 0.66, 0.625, 0.6509], ["O", 0.1992, 0.3461, 0.6151], ["O", 0.9433, 0.6135, 0.8933], ["O", 0.4735, 0.4757, 0.8791], ["O", 0.458, 0.1048, 0.6641], ["O", 0.8754, 0.6334, 0.9626], ["O", 0.0684, 0.1523, 0.7211], ["O", 0.2165, 0.04, 0.7545], ["B", 0.7305, 0.4212, 0.728], ["O", 0.987, 0.7742, 0.6551], ["O", 0.4986, 0.4994, 0.9629], ["Ge", 0.1567, 0.1218, 0.6947], ["Ge", 0.3217, 0.5036, 0.629], ["Ge", 0.8175, 0.4034, 0.636], ["O", 0.1296, 0.8381, 0.6152], ["O", 0.0374, 0.5504, 0.7645], ["O", 0.5301, 0.3754, 0.6526]]}, "structure_after_r2scan": {"lattice_angstrom": [[9.567, 5.524, 0.0], [-9.567, 5.524, 0.0], [0.0, 0.0, 48.548]], "sites_fractional": [["Ga", 0.9966, 0.4965, 0.5794], ["Ga", 0.1642, 0.8325, 0.5796], ["Ga", 0.0004, 0.9985, 0.5713], ["Ga", 0.1695, 0.335, 0.5782], ["Ga", 0.3313, 0.6659, 0.579], ["Ga", 0.336, 0.1651, 0.5789], ["Ga", 0.5005, 0.5027, 0.5759], ["Ga", 0.6674, 0.827, 0.5798], ["Ga", 0.5055, 0.0044, 0.5792], ["Ga", 0.6668, 0.3329, 0.5755], ["Ga", 0.8396, 0.6685, 0.5766], ["Ga", 0.8343, 0.1615, 0.5769], ["N", 0.1635, 0.6648, 0.566], ["N", 0.3349, 0.9971, 0.5659], ["N", 0.1693, 0.1666, 0.5653], ["N", 0.3339, 0.5015, 0.5637], ["N", 0.5025, 0.8342, 0.5667], ["N", 0.4992, 0.334, 0.5645], ["N", 0.6705, 0.6651, 0.5641], ["N", 0.8308, 0.9924, 0.5637], ["N", 0.6703, 0.1675, 0.5638], ["N", 0.8341, 0.4988, 0.5641], ["N", 0.0035, 0.8351, 0.5628], ["N", 0.0009, 0.3311, 0.5654], ["Ga", 0.1661, 0.6663, 0.5254], ["Ga", 0.3335, 0.999, 0.5254], ["Ga", 0.1688, 0.1685, 0.5242], ["Ga", 0.3333, 0.5008, 0.5242], ["Ga", 0.5003, 0.8336, 0.5256], ["Ga", 0.4998, 0.3337, 0.5243], ["Ga", 0.6675, 0.6669, 0.5244], ["Ga", 0.8313, 0.9984, 0.5236], ["Ga", 0.6667, 0.1663, 0.5241], ["Ga", 0.834, 0.4999, 0.5243], ["Ga", 0.0007, 0.8323, 0.5233], ["Ga", 0.0003, 0.3338, 0.525], ["N", 0.0, 0.5, 0.5113], ["N", 0.1667, 0.8333, 0.5113], ["N", 0.0, 0.0, 0.5113], ["N", 0.1667, 0.3333, 0.5113], ["N", 0.3333, 0.6667, 0.5113], ["N", 0.3333, 0.1667, 0.5113], ["N", 0.5, 0.5, 0.5113], ["N", 0.6667, 0.8333, 0.5113], ["N", 0.5, 0.0, 0.5113], ["N", 0.6667, 0.3333, 0.5113], ["N", 0.8333, 0.6667, 0.5113], ["N", 0.8333, 0.1667, 0.5113], ["Ga", 0.0, 0.5, 0.4709], ["Ga", 0.1667, 0.8333, 0.4709], ["Ga", 0.0, 0.0, 0.4709], ["Ga", 0.1667, 0.3333, 0.4709], ["Ga", 0.3333, 0.6667, 0.4709], ["Ga", 0.3333, 0.1667, 0.4709], ["Ga", 0.5, 0.5, 0.4709], ["Ga", 0.6667, 0.8333, 0.4709], ["Ga", 0.5, 0.0, 0.4709], ["Ga", 0.6667, 0.3333, 0.4709], ["Ga", 0.8333, 0.6667, 0.4709], ["Ga", 0.8333, 0.1667, 0.4709], ["N", 0.1667, 0.6667, 0.4578], ["N", 0.3333, 1.0, 0.4578], ["N", 0.1667, 0.1667, 0.4578], ["N", 0.3333, 0.5, 0.4578], ["N", 0.5, 0.8333, 0.4578], ["N", 0.5, 0.3333, 0.4578], ["N", 0.6667, 0.6667, 0.4578], ["N", 0.8333, 1.0, 0.4578], ["N", 0.6667, 0.1667, 0.4578], ["N", 0.8333, 0.5, 0.4578], ["N", 0.0, 0.8333, 0.4578], ["N", 1.0, 0.3333, 0.4578], ["Ga", 0.1667, 0.6667, 0.4174], ["Ga", 0.3333, 1.0, 0.4174], ["Ga", 0.1667, 0.1667, 0.4174], ["Ga", 0.3333, 0.5, 0.4174], ["Ga", 0.5, 0.8333, 0.4174], ["Ga", 0.5, 0.3333, 0.4174], ["Ga", 0.6667, 0.6667, 0.4174], ["Ga", 0.8333, 1.0, 0.4174], ["Ga", 0.6667, 0.1667, 0.4174], ["Ga", 0.8333, 0.5, 0.4174], ["Ga", 0.0, 0.8333, 0.4174], ["Ga", 1.0, 0.3333, 0.4174], ["N", 0.0, 0.5, 0.4043], ["N", 0.1667, 0.8333, 0.4043], ["N", 0.0, 0.0, 0.4043], ["N", 0.1667, 0.3333, 0.4043], ["N", 0.3333, 0.6667, 0.4043], ["N", 0.3333, 0.1667, 0.4043], ["N", 0.5, 0.5, 0.4043], ["N", 0.6667, 0.8333, 0.4043], ["N", 0.5, 0.0, 0.4043], ["N", 0.6667, 0.3333, 0.4043], ["N", 0.8333, 0.6667, 0.4043], ["N", 0.8333, 0.1667, 0.4043], ["Ga", 0.0, 0.5, 0.364], ["Ga", 0.1667, 0.8333, 0.364], ["Ga", 0.0, 0.0, 0.364], ["Ga", 0.1667, 0.3333, 0.364], ["Ga", 0.3333, 0.6667, 0.364], ["Ga", 0.3333, 0.1667, 0.364], ["Ga", 0.5, 0.5, 0.364], ["Ga", 0.6667, 0.8333, 0.364], ["Ga", 0.5, 0.0, 0.364], ["Ga", 0.6667, 0.3333, 0.364], ["Ga", 0.8333, 0.6667, 0.364], ["Ga", 0.8333, 0.1667, 0.364], ["N", 0.1667, 0.6667, 0.3508], ["N", 0.3333, 1.0, 0.3508], ["N", 0.1667, 0.1667, 0.3508], ["N", 0.3333, 0.5, 0.3508], ["N", 0.5, 0.8333, 0.3508], ["N", 0.5, 0.3333, 0.3508], ["N", 0.6667, 0.6667, 0.3508], ["N", 0.8333, 1.0, 0.3508], ["N", 0.6667, 0.1667, 0.3508], ["N", 0.8333, 0.5, 0.3508], ["N", 0.0, 0.8333, 0.3508], ["N", 1.0, 0.3333, 0.3508], ["H", 0.3333, 1.0, 0.3298], ["H", 0.1667, 0.1667, 0.3298], ["H", 0.3333, 0.5, 0.3298], ["H", 0.5, 0.8333, 0.3298], ["H", 0.6667, 0.6667, 0.3298], ["H", 0.6667, 0.1667, 0.3298], ["H", 0.8333, 0.5, 0.3298], ["H", 0.0, 0.8333, 0.3298], ["H", 1.0, 0.3333, 0.3298], ["Ga", 0.9994, 0.4987, 0.0001], ["Ga", 0.1644, 0.8328, 0.0011], ["Ga", 0.9954, 0.0014, 0.0007], ["Ga", 0.1676, 0.334, 0.001], ["Ga", 0.3309, 0.6642, 0.0004], ["Ga", 0.3314, 0.1659, 0.0005], ["Ga", 0.4984, 0.5009, 0.0003], ["Ga", 0.6666, 0.8452, 0.9986], ["Ga", 0.4987, 0.9934, 0.0035], ["Ga", 0.67, 0.3361, 0.9979], ["Ga", 0.8379, 0.6657, 0.9986], ["Ga", 0.8304, 0.1825, 0.9996], ["N", 0.165, 0.6659, 0.0141], ["N", 0.3349, 0.0016, 0.013], ["N", 0.1671, 0.1658, 0.0138], ["N", 0.3332, 0.5002, 0.0137], ["N", 0.4961, 0.8287, 0.0144], ["N", 0.4995, 0.3317, 0.0126], ["N", 0.6706, 0.6751, 0.0108], ["N", 0.8323, 0.0106, 0.0126], ["N", 0.658, 0.1632, 0.0135], ["N", 0.8328, 0.5007, 0.0143], ["N", 0.9986, 0.8359, 0.013], ["N", 0.0025, 0.3356, 0.0137], ["Ga", 0.1661, 0.6659, 0.0536], ["Ga", 0.3332, 0.0005, 0.0538], ["Ga", 0.1667, 0.1666, 0.0536], ["Ga", 0.3334, 0.5001, 0.0535], ["Ga", 0.4995, 0.8319, 0.0542], ["Ga", 0.5005, 0.333, 0.0529], ["Ga", 0.6682, 0.6685, 0.0522], ["Ga", 0.8331, 0.0017, 0.0529], ["Ga", 0.6662, 0.1673, 0.0538], ["Ga", 0.8334, 0.5002, 0.0535], ["Ga", 0.9991, 0.833, 0.0532], ["Ga", 0.0005, 0.334, 0.0536], ["N", 0.0, 0.5, 0.0667], ["N", 0.1667, 0.8333, 0.0667], ["N", 0.0, 0.0, 0.0667], ["N", 0.1667, 0.3333, 0.0667], ["N", 0.3333, 0.6667, 0.0667], ["N", 0.3333, 0.1667, 0.0667], ["N", 0.5, 0.5, 0.0667], ["N", 0.6667, 0.8333, 0.0667], ["N", 0.5, 0.0, 0.0667], ["N", 0.6667, 0.3333, 0.0667], ["N", 0.8333, 0.6667, 0.0667], ["N", 0.8333, 0.1667, 0.0667], ["Ga", 0.0, 0.5, 0.107], ["Ga", 0.1667, 0.8333, 0.107], ["Ga", 0.0, 0.0, 0.107], ["Ga", 0.1667, 0.3333, 0.107], ["Ga", 0.3333, 0.6667, 0.107], ["Ga", 0.3333, 0.1667, 0.107], ["Ga", 0.5, 0.5, 0.107], ["Ga", 0.6667, 0.8333, 0.107], ["Ga", 0.5, 0.0, 0.107], ["Ga", 0.6667, 0.3333, 0.107], ["Ga", 0.8333, 0.6667, 0.107], ["Ga", 0.8333, 0.1667, 0.107], ["N", 0.1667, 0.6667, 0.1202], ["N", 0.3333, 1.0, 0.1202], ["N", 0.1667, 0.1667, 0.1202], ["N", 0.3333, 0.5, 0.1202], ["N", 0.5, 0.8333, 0.1202], ["N", 0.5, 0.3333, 0.1202], ["N", 0.6667, 0.6667, 0.1202], ["N", 0.8333, 1.0, 0.1202], ["N", 0.6667, 0.1667, 0.1202], ["N", 0.8333, 0.5, 0.1202], ["N", 0.0, 0.8333, 0.1202], ["N", 1.0, 0.3333, 0.1202], ["Ga", 0.1667, 0.6667, 0.1605], ["Ga", 0.3333, 1.0, 0.1605], ["Ga", 0.1667, 0.1667, 0.1605], ["Ga", 0.3333, 0.5, 0.1605], ["Ga", 0.5, 0.8333, 0.1605], ["Ga", 0.5, 0.3333, 0.1605], ["Ga", 0.6667, 0.6667, 0.1605], ["Ga", 0.8333, 1.0, 0.1605], ["Ga", 0.6667, 0.1667, 0.1605], ["Ga", 0.8333, 0.5, 0.1605], ["Ga", 0.0, 0.8333, 0.1605], ["Ga", 1.0, 0.3333, 0.1605], ["N", 0.0, 0.5, 0.1737], ["N", 0.1667, 0.8333, 0.1737], ["N", 0.0, 0.0, 0.1737], ["N", 0.1667, 0.3333, 0.1737], ["N", 0.3333, 0.6667, 0.1737], ["N", 0.3333, 0.1667, 0.1737], ["N", 0.5, 0.5, 0.1737], ["N", 0.6667, 0.8333, 0.1737], ["N", 0.5, 0.0, 0.1737], ["N", 0.6667, 0.3333, 0.1737], ["N", 0.8333, 0.6667, 0.1737], ["N", 0.8333, 0.1667, 0.1737], ["Ga", 0.0, 0.5, 0.214], ["Ga", 0.1667, 0.8333, 0.214], ["Ga", 0.0, 0.0, 0.214], ["Ga", 0.1667, 0.3333, 0.214], ["Ga", 0.3333, 0.6667, 0.214], ["Ga", 0.3333, 0.1667, 0.214], ["Ga", 0.5, 0.5, 0.214], ["Ga", 0.6667, 0.8333, 0.214], ["Ga", 0.5, 0.0, 0.214], ["Ga", 0.6667, 0.3333, 0.214], ["Ga", 0.8333, 0.6667, 0.214], ["Ga", 0.8333, 0.1667, 0.214], ["N", 0.1667, 0.6667, 0.2272], ["N", 0.3333, 1.0, 0.2272], ["N", 0.1667, 0.1667, 0.2272], ["N", 0.3333, 0.5, 0.2272], ["N", 0.5, 0.8333, 0.2272], ["N", 0.5, 0.3333, 0.2272], ["N", 0.6667, 0.6667, 0.2272], ["N", 0.8333, 1.0, 0.2272], ["N", 0.6667, 0.1667, 0.2272], ["N", 0.8333, 0.5, 0.2272], ["N", 0.0, 0.8333, 0.2272], ["N", 1.0, 0.3333, 0.2272], ["H", 0.3333, 1.0, 0.2482], ["H", 0.1667, 0.1667, 0.2482], ["H", 0.3333, 0.5, 0.2482], ["H", 0.5, 0.8333, 0.2482], ["H", 0.6667, 0.6667, 0.2482], ["H", 0.6667, 0.1667, 0.2482], ["H", 0.8333, 0.5, 0.2482], ["H", 0.0, 0.8333, 0.2482], ["H", 1.0, 0.3333, 0.2482], ["Ge", 0.8451, 0.4699, 0.9517], ["B", 0.9956, 0.978, 0.8146], ["O", 0.2442, 0.0432, 0.7066], ["O", 0.356, 0.686, 0.7396], ["O", 0.0267, 0.9994, 0.6725], ["O", 0.669, 0.7878, 0.6167], ["B", 0.8773, 0.7598, 0.7259], ["B", 0.5179, 0.4307, 0.7205], ["O", 0.5994, 0.3622, 0.8271], ["O", 0.6669, 0.7831, 0.9364], ["O", 0.3472, 0.467, 0.8405], ["O", 0.0653, 0.009, 0.7898], ["O", 0.5443, 0.0558, 0.6162], ["O", 0.4974, 0.5422, 0.6143], ["B", 0.1909, 0.827, 0.9022], ["O", 0.3328, 0.6769, 0.9629], ["B", 0.9688, 0.857, 0.6755], ["Ge", 0.1965, 0.6952, 0.9501], ["O", 0.0409, 0.5352, 0.9602], ["O", 0.3979, 0.7943, 0.7963], ["O", 0.3542, 0.508, 0.6643], ["B", 0.6765, 0.694, 0.9183], ["B", 0.3434, 0.4002, 0.6805], ["O", 0.2418, 0.2667, 0.6747], ["O", 0.2843, 0.1395, 0.9608], ["O", 0.4585, 0.9373, 0.8475], ["O", 0.201, 0.9434, 0.9142], ["O", 0.9609, 0.6601, 0.845], ["O", 0.5908, 0.9374, 0.9191], ["O", 0.8928, 0.6651, 0.7996], ["O", 0.6289, 0.9671, 0.6616], ["O", 0.6732, 0.0343, 0.8113], ["O", 0.9615, 0.0741, 0.8231], ["O", 0.5052, 0.4479, 0.748], ["B", 0.518, 0.0052, 0.9166], ["O", 0.6453, 0.9336, 0.9671], ["B", 0.6161, 0.6604, 0.628], ["O", 0.8234, 0.1003, 0.6123], ["O", 0.0766, 0.3752, 0.7309], ["O", 0.7112, 0.7231, 0.8909], ["B", 0.1509, 0.9706, 0.777], ["O", 0.1544, 0.8523, 0.7848], ["B", 0.826, 0.5017, 0.8967], ["O", 0.8638, 0.1784, 0.7186], ["Ge", 0.0085, 0.6986, 0.7727], ["O", 0.4137, 0.128, 0.8551], ["O", 0.12, 0.626, 0.7085], ["O", 0.9655, 0.4692, 0.6168], ["B", 0.0029, 0.2364, 0.7242], ["O", 0.813, 0.3218, 0.9735], ["O", 0.4769, 0.0535, 0.9396], ["O", 0.6574, 0.5667, 0.9272], ["O", 0.7811, 0.5036, 0.6586], ["O", 0.5773, 0.0674, 0.7119], ["Ge", 0.4959, 0.2178, 0.6366], ["O", 0.8449, 0.4281, 0.7194], ["O", 0.1498, 0.8061, 0.8749], ["B", 0.6552, 0.4993, 0.655], ["B", 0.2545, 0.2271, 0.8993], ["B", 0.6293, 0.4921, 0.818], ["O", 0.7138, 0.4583, 0.88], ["O", 0.1026, 0.3081, 0.8052], ["B", 0.7432, 0.0862, 0.7872], ["O", 0.1568, 0.316, 0.9636], ["O", 0.3236, 0.2491, 0.8081], ["Ge", 0.4208, 0.688, 0.7726], ["Ge", 0.4429, 0.205, 0.8222], ["O", 0.3691, 0.8217, 0.6859], ["B", 0.6111, 0.4715, 0.7657], ["B", 0.9953, 0.7696, 0.6274], ["Ge", 0.505, 0.9913, 0.6801], ["O", 0.1999, 0.8408, 0.9647], ["O", 0.8853, 0.1626, 0.7861], ["B", 0.2524, 0.9955, 0.7322], ["O", 0.8251, 0.4179, 0.9175], ["Ge", 0.1296, 0.1612, 0.9501], ["O", 0.6603, 0.3304, 0.6143], ["B", 0.9414, 0.7328, 0.8246], ["Ge", 0.3404, 0.0845, 0.9303], ["Ge", 0.7027, 0.049, 0.7296], ["Ge", 0.0157, 0.4936, 0.7317], ["B", 0.0178, 0.6996, 0.8706], ["O", 0.3548, 0.1732, 0.6159], ["O", 0.424, 0.4341, 0.7034], ["O", 0.6925, 0.8877, 0.7248], ["O", 0.7712, 0.247, 0.6533], ["Ge", 0.2819, 0.3852, 0.809], ["O", 0.5996, 0.7562, 0.767], ["O", 0.7567, 0.7259, 0.7402], ["O", 0.6464, 0.4004, 0.9598], ["O", 0.1332, 0.1684, 0.9144], ["Ge", 0.6481, 0.5682, 0.8715], ["O", 0.9641, 0.8637, 0.8301], ["B", 0.4488, 0.0312, 0.8641], ["O", 0.2173, 0.7314, 0.9147], ["O", 0.8958, 0.794, 0.6991], ["Ge", 0.2861, 0.76, 0.7175], ["O", 0.9884, 0.0136, 0.9631], ["O", 0.6718, 0.6017, 0.836], ["O", 0.4476, 0.0829, 0.7997], ["O", 0.6293, 0.418, 0.7112], ["O", 0.2503, 0.2871, 0.8748], ["O", 0.3153, 0.6437, 0.6164], ["O", 0.6651, 0.0641, 0.7639], ["O", 0.3409, 0.5173, 0.7845], ["Ge", 0.4901, 0.9573, 0.8119], ["O", 0.9792, 0.75, 0.7401], ["Ge", 0.6984, 0.0871, 0.6349], ["B", 0.9855, 0.1811, 0.8053], ["O", 0.874, 0.6844, 0.6131], ["B", 0.6334, 0.8857, 0.9408], ["O", 0.3712, 0.2242, 0.9085], ["O", 0.2915, 0.8979, 0.7358], ["O", 0.721, 0.4546, 0.757], ["O", 0.6032, 0.5111, 0.7916], ["O", 0.4708, 0.029, 0.8922], ["B", 0.3564, 0.4106, 0.865], ["B", 0.6789, 0.79, 0.7437], ["B", 0.5949, 0.4868, 0.9502], ["O", 0.6596, 0.6263, 0.6514], ["O", 0.1997, 0.3447, 0.6152], ["O", 0.9453, 0.6292, 0.8936], ["O", 0.4727, 0.4805, 0.8806], ["O", 0.4589, 0.1055, 0.6647], ["O", 0.876, 0.6367, 0.9631], ["O", 0.0708, 0.1615, 0.7224], ["O", 0.2206, 0.0491, 0.7546], ["B", 0.732, 0.4317, 0.7293], ["O", 0.9801, 0.7812, 0.6552], ["O", 0.4912, 0.4932, 0.9631], ["Ge", 0.1473, 0.1204, 0.6953], ["Ge", 0.3223, 0.5014, 0.6294], ["Ge", 0.8174, 0.4038, 0.6364], ["O", 0.1251, 0.8366, 0.6157], ["O", 0.0412, 0.5634, 0.7654], ["O", 0.5304, 0.3764, 0.6535]]}, "definitions": "The barrier for holes is the channel's valence edge less the insulator's, and that for electrons is the insulator's conduction edge less the channel's. By our own rule, the glass's valence edge passes over one filled level for every 20 anions, which in oxides usually puts it 0.2 to 0.7 eV under the highest, and with nitrogen can put it further. Its conduction edge passes over up to as many empty levels that are spread over fewer than ten atoms.", "run_times": ["r²SCAN and HSE06 on the channel's crystal (4 atoms): 11 s on 16 vCPUs (Intel Xeon).", "melt, quench and vibrations of the glass with PET-MAD, 6 runs (127 atoms): 1,217 to 2,558 s each on 4 vCPUs (AMD EPYC, Intel Xeon).", "r²SCAN relaxation of the glass in the DFT code, 6 runs (127 atoms): 387 to 857 s each on 16 vCPUs (Intel Xeon).", "levels of the glass in the DFT code, once with HSE06 and twice with dielectric-dependent PBE0, 6 runs (127 atoms): 443 to 646 s each on 16 vCPUs (Intel Xeon).", "melt and quench of the insulator on the channel with PET-MAD, 10 runs (304 atoms): 1,016 to 1,918 s each on 16 vCPUs (AMD EPYC).", "r²SCAN relaxation of the stack in the DFT code, 10 runs (394 atoms): 383 to 2,064 s each on 16 vCPUs (Intel Xeon)."]}